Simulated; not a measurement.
{"formula": "C8H12Br2N5ORe", "space_group": "P-1", "property": "band gap", "method": {"name": "HSE06, without phonons or spin–orbit coupling, but for the values that name the coupling", "program": "dft", "known_error": ""}, "notes": ["The change that spin–orbit coupling makes to the gap is from HSE06 made self-consistent with it.", "Coordinates of k are in the reciprocal axes of the conventional cell."], "caution": "The crystal's structure or ground state is in some doubt; see the notes after the results.", "values": {"band_gap_eV": 3.12, "gap_type": "indirect", "valence_top_at": "zone-boundary point k = (0.5, 0, 0.5)", "conduction_bottom_at": "zone-boundary point k = (0, 0, 0.5)", "least_direct_gap_eV": 3.19, "least_direct_gap_at": "zone-boundary point k = (0, 0, 0.5)", "band_gap_with_spin_orbit_eV": 3.08, "least_direct_gap_with_spin_orbit_eV": 3.14}, "structure": {"cell": {"a": 8.032, "b": 9.127, "c": 9.613, "alpha": 91.47, "beta": 83.94, "gamma": 88.73}, "sites": [["Re", "2i", 0.178, 0.1661, 0.3449], ["C", "2i", 0.0231, 0.6984, 0.229], ["C", "2i", 0.0739, 0.846, 0.2535], ["C", "2i", 0.2042, 0.7769, 0.5387], ["C", "2i", 0.312, 0.9524, 0.906], ["C", "2i", 0.3485, 0.5148, 0.8217], ["C", "2i", 0.3775, 0.7714, 0.484], ["C", "2i", 0.4527, 0.3934, 0.8577], ["C", "2i", 0.4654, 0.9105, 0.8225], ["O", "2i", 0.2751, 0.0934, 0.6205], ["N", "2i", 0.0648, 0.7914, 0.5806], ["N", "2i", 0.1112, 0.964, 0.2801], ["N", "2i", 0.2341, 0.114, 0.5074], ["N", "2i", 0.4096, 0.1226, 0.2422], ["N", "2i", 0.4639, 0.7041, 0.115], ["H", "2i", 0.0188, 0.3502, 0.6707], ["H", "2i", 0.0795, 0.2996, 0.8369], ["H", "2i", 0.1274, 0.6316, 0.1776], ["H", "2i", 0.2039, 0.9157, 0.8555], ["H", "2i", 0.3068, 0.4935, 0.7184], ["H", "2i", 0.3038, 0.0714, 0.9223], ["H", "2i", 0.3113, 0.9, 1.0069], ["H", "2i", 0.2397, 0.5296, 0.8994], ["H", "2i", 0.388, 0.7556, 0.3703], ["H", "2i", 0.4219, 0.614, 0.8186], ["H", "2i", 0.4344, 0.8745, 0.5099], ["H", "2i", 0.4457, 0.6814, 0.5275], ["Br", "2i", 0.0928, 0.2668, 0.1131], ["Br", "2i", 0.2562, 0.4295, 0.4108]], "relaxed_in": "r²SCAN+rVV10", "starting_structure": "a measured one from the Crystallography Open Database"}, "ground_state": {"method": "r²SCAN+rVV10", "program": "dft", "energy_above_hull_meV_per_atom": 292, "band_gap_eV": 2.24, "band_gap_with_spin_orbit_eV": 2.2, "magnetic_order": "none"}, "notes_on_the_results": {"notes": ["The remaining notes are on the crystal's structure and ground state.", "The crystal's relaxation moved far from the starting structure.", "Its volume ends 8% smaller than in the measured structure from which it began. The calculation leaves out thermal and zero-point expansion."]}, "run_times": {"this_property": ["HSE06 single point with band energies, 2 runs (58 atoms): 26 s (8 k-points, bands at 2 k-points) and 48 s (16 k-points, bands at 4 k-points) on 32 vCPUs (Intel Xeon).", "HSE06+SOC single point with band energies (58 atoms, 8 k-points, bands at 2 k-points): 1.9 min on 32 vCPUs (Intel Xeon).", "Together these used 1.7 vCPU-hours."]}}